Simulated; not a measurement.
{"formula": "RuIrO4", "space_group": "Cmmm", "property": "surface energy and work function", "of": {"face": "(0 1 0)", "termination": "O, with RuIrO2 at 1.22 Å beneath it as cut"}, "method": {"name": "r²SCAN on a slab", "program": "dft", "known_error": "In our r²SCAN tests on four faces of Fe and Ni, work functions were 0.25 to 1.0 eV too low, and Fe's mean surface energy matched measurement; other magnets' are untested."}, "notes": ["The slab was started in the crystal's magnetic order, and no other was tried at the face.", "The surface stress is rough: in our test on one face of a metal, it went from 0.8 to 1.9 N/m with the mesh and the thickness.", "The moments are sizes, for each element's outermost atoms, however deep those lie. Each is within a sphere whose radius is about 0.4 of its atom's shortest bond, so a change in that bond at the face changes the value by that alone.", "The cut breaks 10.1 Ir–O (1.96 Å) bonds per nm², for the two new faces together.", "The slab is bare and stoichiometric. A learned potential (PET-OMat) chose its cut and starting positions, from which r²SCAN relaxed it. A reconstruction may have been missed, and no other thickness was tried.", "The values leave out spin–orbit coupling.", "The remaining notes are on the crystal's structure and ground state.", "Without a U, r²SCAN can turn an insulating oxide or halide with moments into a metal.", "The magnetic orders were compared without spin–orbit coupling, which is strong on Ru, and can change which is lowest.", "r²SCAN can give a metal moments that are too large, or that the real one lacks, and can choose the wrong order."], "caution": "Some of these results are doubtful; see the notes after them.", "structure": {"cell": {"a": 6.344, "b": 6.348, "c": 3.137}, "sites": [["Ru", "2a", 0, 0, 0], ["Ir", "2c", 0.5, 0, 0.5], ["O", "4g", 0.307, 0, 0], ["O", "4j", 0, 0.1919, 0.5]], "relaxed_in": "r²SCAN", "starting_structure": "a calculated one from the Open Quantum Materials Database", "slab": {"atoms": 48, "thickness_A": 12.7, "surface_cell": {"a": 6.27, "b": 7.08, "gamma": 63.7}}}, "values": {"surface_energy_J_per_m2": 1.66, "work_function_eV": 5.59, "tensile_surface_stress_averaged_over_directions_N_per_m": 0.4, "outer_atoms_move_out_from_slab_middle_A": {"O": -0.04}, "moment_within_spheres_of_topmost_atoms_μB": {"Ru": 0.97}, "their_moment_within_spheres_in_the_crystal_μB": {"Ru": 0.51}}, "ground_state": {"method": "r²SCAN", "program": "dft", "energy_above_hull_meV_per_atom": 0, "magnetic_order": "antiferromagnetic"}, "notes_on_the_results": {"notes": ["The final run leaves forces of up to 0.36 eV/Å, so the slab isn't fully relaxed.", "The remaining notes are on the crystal's structure and ground state.", "The crystal's relaxation began in space group P2/m with 6 atoms in the primitive cell, and ended within 0.03 Å of the higher symmetry of space group Cmmm."]}, "run_times": {"this_property": ["The learned potential PET-OMat, first guess at the structure, which DFT may not use (12 atoms): 8 s on 4 vCPUs (AMD EPYC).", "The learned potential PET-OMat, screening and relaxations of candidate slabs, 3 runs (at most 96 atoms): from 64 s (1 face) to 5.2 min (13 faces) on 16 vCPUs (AMD EPYC), summing to 7.7 min.", "r²SCAN relaxation in a fixed cell, 3 runs (spin-polarised, cell with vacuum): from 1.8 min (48 atoms, 36 k-points, 7 steps) to 2.8 min (36 atoms, 54 k-points, 6 steps) on 16 vCPUs (Intel Xeon), summing to 7.2 min.", "r²SCAN single point, 6 runs (spin-polarised): from 60 s (12 atoms, 1,701 k-points) to 3.9 min (48 atoms, 81 k-points, cell with vacuum) on 16 vCPUs (Intel Xeon), summing to 14 min.", "Together these used 7.7 vCPU-hours.", "These runs were for 3 cuts of its faces together."]}}